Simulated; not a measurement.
{"formula": "Zn2GaV3O8", "space_group": "R-3", "property": "electric field gradients and quadrupole couplings", "method": {"name": "r²SCAN+U (U = 1 eV on V)", "program": "dft", "known_error": "In our tests on 74 crystals, none a known magnet or with a U, 83 quadrupole couplings lay typically 10% from the measured ones, but small ones can be far off, and in four salts with nearly degenerate d orbitals Fe's Mössbauer splittings were mostly 1.6 to 3 times too large."}, "notes": ["The gradients are for atoms at rest. Vzz is the tensor's principal value of largest size. A coupling is the size of eQVzz/h, for the isotope's tabulated quadrupole moment Q (Stone, IAEA, INDC(NDS)-0833, 2021). A site's number counts its element's sites in the structure's order.", "The gradients are those of the magnetic state, whose order, uneven filling of the orbitals or slight distortion can give a site a gradient or an asymmetry that the structure's symmetry forbids. Where it makes a site's atoms differ, the largest is given. An NQR line leaves out the hyperfine field of that order, which would split it.", "The remaining notes are on the crystal's structure and ground state.", "In our tests on oxides, the gap in r²SCAN with a U missed measured ones by 0.5 eV on average, and was about as often too wide as too narrow.", "r²SCAN+U can choose the wrong magnetic order, or give one to a crystal that really has none.", "With a U, an order of the d orbitals can distort a crystal far more than it really does."], "caution": "Some of these results are doubtful; see the notes after them.", "structure": {"cell": {"a": 5.915, "c": 14.672}, "sites": [["Zn", "6c", 0, 0, 0.3744], ["Ga", "3a", 0, 0, 0], ["V", "9d", 0.5, 0, 0.5], ["O", "6c", 0, 0, 0.2387], ["O", "18f", 0.0298, 0.5068, 0.7513]], "relaxed_in": "r²SCAN+U (U = 1 eV on V)", "starting_structure": "a guess, made by putting other elements into another crystal's structure, and relaxing or resizing it with learned potentials"}, "values": {"sites": {"Zn": {"Vzz_1e21_V_per_m2": 1.33, "asymmetry": 0.0, "isotope": "67Zn", "quadrupole_coupling_size_MHz": 3.92, "highest_NQR_line_MHz": 1.18}, "Ga": {"Vzz_1e21_V_per_m2": -1.41, "asymmetry": 0.0, "Vzz_axis": "along c", "isotope": "69Ga", "quadrupole_coupling_size_MHz": 5.84, "highest_NQR_line_MHz": 2.92}, "V": {"Vzz_1e21_V_per_m2": -7.82, "asymmetry": 0.33, "isotope": "51V", "quadrupole_coupling_size_MHz": 9.83, "highest_NQR_line_MHz": 2.08}, "O1": {"Vzz_1e21_V_per_m2": 1.86, "asymmetry": 0.0, "isotope": "17O", "quadrupole_coupling_size_MHz": 1.15, "highest_NQR_line_MHz": 0.345}, "O2": {"Vzz_1e21_V_per_m2": 2.31, "asymmetry": 0.89, "isotope": "17O", "quadrupole_coupling_size_MHz": 1.43, "highest_NQR_line_MHz": 0.385}}}, "ground_state": {"method": "r²SCAN+U", "program": "dft", "energy_above_hull_meV_per_atom": 8, "magnetic_order": "antiferromagnetic"}, "notes_on_the_results": {"notes": ["By Löwdin's projections, Ga's p orbital along the axis of Vzz holds 0.47 electrons, and the two across it 0.45 each on average. These counts move charge from anions to cations, so they compare only between sites with like neighbours, and to about 0.03 electron. In our tests an imbalance of under 0.2 electron followed the gradient poorly.", "Where the asymmetry is near 1, Vzz's sign and axis say little.", "The remaining notes are on the crystal's structure and ground state.", "The crystal's structure is within 0.1 Å of space group R-3m.", "The crystal's relaxation began in space group R-3m with 14 atoms in the primitive cell, and didn't keep that symmetry.", "The electrons with a U may settle in several states, and this is the lowest that a search found in this cell."]}, "run_times": {"this_property": ["r²SCAN+U single point with electric field gradients (28 atoms, 196 k-points, spin-polarised): 43 s on 16 vCPUs (AMD EPYC).", "r²SCAN+U single point (28 atoms, 196 k-points, spin-polarised): 54 s on 16 vCPUs (AMD EPYC).", "Together these used 26 vCPU-minutes."]}}